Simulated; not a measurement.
{"formula": "Mg3Pd3In", "space_group": "R-3m", "property": "Bader charges", "method": {"name": "r²SCAN, with Bader's analysis of the density", "program": "our DFT code", "known_error": "In our tests on over 100 crystals, our DFT code's and VASP's mean charges of an element differed by 0.01 e in the median, and by about 0.3 e at most, in perchlorates, where our DFT code's match a calculation with all the electrons."}, "notes": ["A Bader charge is not an oxidation state: in a salt it's usually smaller, and in an alloy it also counts how the atoms share the space.", "Our own script averages the atoms' charges, and gives any maximum of the density on a bond between two like atoms of a non-metal or metalloid to those atoms.", "Electrons between the atoms, as in an electride, count as an atom's unless the density has a maximum there."], "values": {"mean_charges_e": {"Mg": 1.55, "Pd": -1.61, "In": 0.2}, "mean_basin_volumes_Å3": {"Mg": 6.5, "Pd": 28.5, "In": 21.9}}, "structure": {"cell": {"a": 8.96, "c": 5.482}, "sites": [["Mg", "9d", 0.5, 0, 0.5], ["Pd", "9e", 0.5, 0, 0], ["In", "3b", 0, 0, 0.5]], "relaxed_in": "r²SCAN", "starting_structure": "a calculated one from the Alexandria database"}, "ground_state": {"method": "r²SCAN", "program": "our DFT code", "energy_above_hull_meV_per_atom": 32, "magnetic_order": "none"}, "run_times": {"this_property": ["Our DFT code, r²SCAN single point with Bader charges (7 atoms, 9×9×9 k-mesh): 22 s on 4 vCPUs (AMD EPYC)."]}}